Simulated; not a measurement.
{"property": "XPS core-level shifts at a defect", "host": "tetragonal SrTiO₃", "formula": "SrTiO3", "space_group": "I4/mcm", "defect": "Tc on a site of Ti", "symbol": "Tc_Ti(+3)", "charge": 3, "series": ["Core-level shifts of the host's atoms around a guest on a site of Ti in tetragonal SrTiO₃"], "method": "Every value is calculated by DFT, and not measured, in the plane-wave PAW program VASP 6.6.1. The cell has 130 sites, on a lattice from r²SCAN in our DFT code, with one mean-value k-point, a cutoff of 410 eV and the PAW files O, Sr_sv, Tc_pv and Ti_sv. The start is the lowest state of this charge in an earlier search of many sites, shapes and spins, in r²SCAN and HSE06. Its relaxation is in the meta-GGA r²SCAN, as a closed shell. That state's bonds, charges and core levels are used to choose at most three atoms, within 5.5 Å of the defect. On that structure, r²SCAN, the screened hybrid HSE06 and the GGA PBEsol give each one's binding energy as the difference of two total energies (ΔSCF), without and with a whole core hole. Its electron leaves the cell, the valence electrons relax, and the atoms and the other core electrons are held. The hole has no spin, and there is no spin–orbit coupling. Such an energy holds a constant of the PAW file, so only its shift is given, from a reference in the same supercell. Our own code aligns each cell with the perfect one by its far atoms' core levels, and takes out the potential of a charged defect's images, as Kumagai and Oba's point charges (Phys. Rev. B 89, 195205) in the crystal's calculated static permittivity. Bader charges are from critic2, with the smooth valence density summed in the whole density's basins, so they can differ from all-electron ones. The warm-ups start from neutral atoms' density, which in a charged cell draws a harmless warning from VASP's mixer (BRMIX).", "definitions": "A positive shift is to a higher binding energy. It's that between two peaks of one sample, with one Fermi level, in the limit of few defects. A defect that moves the Fermi level also moves all the peaks together, which isn't counted. A charged defect's own potential is counted, with no screening by free carriers or by a nearby defect of the other sign. The initial-state part is from the Kohn–Sham core level in the ground state, and the screening part is the rest, which is negative where the electrons screen the hole better than at the reference. The final state is the one that an SCF with a closed shell reached, and there are no satellites, widths or intensities. Few atoms lie beside a dilute defect, so a shift doesn't show that its peak could be seen. A small v is a vacancy.", "lab_check": "This method missed its lab check, whose mark was a mean miss of 25%. On 36 shifts of a host's atom with one or two known bonds changed, r²SCAN's mean miss was 0.63 eV, or 56% of the measured shifts' mean size (59% in HSE06 and 52% in PBEsol). Of the 34 that were measured at 0.3 eV or more, it gave 33 the right sign and 1 almost no shift, but it gave the smaller shift of Si–H in silicon the wrong sign. All are lines of O, C, Si, Ge or As, so no metal's line was checked, and none was measured at a lone defect in a bulk crystal. They are of the same bond at a surface, at an interface or in a film, where its strain, screening and charge differ. Our shift was too large in 13 of the 14 where our defect was charged (mostly O–H), and too small in 15 of the 22 where it was neutral. On 6 shifts between two forms of a guest, mostly in heavily doped or implanted samples, r²SCAN's mean miss was 2.55 eV (89%), with every sign right. Most of that miss is from two shifts in SiO₂ between forms of opposite charge, which it made about 2.5 times too large.", "known_error": "In our tests in r²SCAN, a cell about twice as large moved 35 shifts at 16 charged defects by a mean 0.02 eV (1.5% of their mean size) and at most 0.08, and 12 shifts at 6 neutral ones by a mean 0.04 eV (6%) and at most 0.15, at a deep defect in silicon. A cutoff of 600 eV with harder PAW files for the light elements moved 20 shifts by a mean 0.01 eV (0.7%). Like atoms' core levels in the perfect cells differ by up to 0.04 eV, and mostly by under 0.01, so a shift of under 0.1 eV means little. Searching 47 defects again, with three times the random moves, found a state that was over 0.1 eV lower at 5 of their 154 stable charges (3%), all in oxides.", "notes": ["Tc's own line isn't given, as this defect is the reference for Tc's other forms in this crystal."], "lines": [{"line": "O 1s", "atom": "O3", "which": "the O whose bonds the defect changes most, or one of several such, which is on or near a site of its own, 1.9 Å from the nearest part of the defect", "neighbours_in_r²SCAN": "1 Tc at 1.86 Å, 1 Ti at 2.16 Å and 4 Sr at 2.75 to 2.90 Å", "Bader_charge_in_r²SCAN_e": -1.12, "against": "the line of O on the same kind of site in the perfect crystal", "note": "With the hole the far atoms feel only part of the charge that they do of a hole in the perfect crystal (66% in r²SCAN and 67% in PBEsol). So some charge may have fallen towards that hole, or another final state may lie close by, and this shift is less sure.", "shift_eV": {"r²SCAN": 0.69, "HSE06": 0.82, "PBEsol": 0.6}, "shift_from_the_mean_line_of_all_its_sites_eV": {"r²SCAN": 0.7, "HSE06": 0.83, "PBEsol": 0.61}, "agreement_between_methods": "The three methods agree on the sign. They span 0.22 eV, or 31% of their mean size.", "parts_in_r²SCAN_eV": {"initial_state": 1.2, "screening": -0.51}, "alignment_and_images_included_in_r²SCAN_eV": 0.07, "reference_sites_in_r²SCAN": [{"share": 0.67, "neighbours": "2 Ti at 1.96 Å and 4 Sr at 2.67 to 2.85 Å", "Bader_charge_e": -1.31, "shift_from_the_mean_eV": 0.0}, {"is_this_atom's": true, "share": 0.33, "neighbours": "2 Ti at 1.96 Å and 4 Sr at 2.76 Å", "Bader_charge_e": -1.31, "shift_from_the_mean_eV": 0.01}]}, {"line": "Ti 2p", "atom": "Ti19", "which": "of the Ti at and around the defect, the one with the largest initial-state shift, which is on or near a site of its own, 5.5 Å from the nearest part of the defect", "neighbours_in_r²SCAN": "6 O at 1.93 to 2.00 Å", "Bader_charge_in_r²SCAN_e": 2.31, "against": "the line of Ti in the perfect crystal", "shift_eV": {"r²SCAN": 0.1, "HSE06": 0.1, "PBEsol": 0.09}, "agreement_between_methods": "The three methods agree that it's within 0.1 eV of zero. They span 0.01 eV.", "parts_in_r²SCAN_eV": {"initial_state": 0.08, "screening": 0.02}, "alignment_and_images_included_in_r²SCAN_eV": 0.06, "reference_sites_in_r²SCAN": [{"neighbours": "6 O at 1.96 Å", "Bader_charge_e": 2.29}]}], "structure_in_r²SCAN": {"shape": "One Tc lies on a 6-fold site of Ti, with 6 O at 1.86 to 1.87 Å.", "largest_force_eV_per_Å": 0.02, "triplet_above_the_closed_shell_at_this_structure_and_k_point_eV": 1.42, "nearest_and_most_shifted_atoms": {"columns": "atom, x, y and z (Å from the defect's middle), Bader charge (e), and initial-state shift (eV; O 1s, Sr 3d and Ti 2p) from its own site in the perfect crystal, or for one of the defect's own atoms from its reference", "rows": ["Tc1 0.000 0.000 0.000 +2.65 –", "O2 -1.276 -1.353 0.038 -1.12 +1.21", "O3 -0.005 0.073 1.860 -1.12 +1.20", "O4 -1.352 1.280 -0.061 -1.12 +1.21", "O5 1.286 1.352 -0.049 -1.12 +1.17", "O6 1.359 -1.280 0.050 -1.12 +1.17", "O7 0.015 -0.071 -1.870 -1.13 +1.13", "Sr8 2.809 0.007 -1.989 +1.64 +0.04", "Sr9 -0.004 -2.820 -1.983 +1.64 +0.03", "Sr10 -0.004 2.821 -1.991 +1.64 +0.02", "Sr11 -2.819 0.007 -1.994 +1.64 +0.03", "Sr12 2.808 -0.006 2.012 +1.64 +0.02", "Sr13 -0.003 2.821 2.001 +1.64 +0.02", "Sr14 -2.822 -0.008 2.008 +1.64 +0.03", "Sr15 -0.006 -2.821 2.010 +1.64 +0.01", "Ti16 2.818 -2.827 0.032 +2.29 -0.02", "O17 -4.069 -1.329 0.029 -1.28 +0.13", "O18 4.078 1.333 -0.046 -1.28 +0.13", "Ti19 -2.763 2.759 3.872 +2.31 +0.08"]}, "primitive_cell_Å": ["-5.5178 0.0000 0.0000", "0.0000 -5.5178 0.0000", "2.7589 2.7589 3.9129"], "supercell_matrix": [[-2, 1, 0], [-1, -1, 1], [2, 1, 3]], "nearest_image_Å": 12.3}, "run_times": ["r²SCAN relaxation in VASP, with core levels and a triplet's single point (130 atoms): 1,327 s on 16 vCPUs (AMD EPYC).", "r²SCAN relaxation of the perfect cell in VASP, with core levels and Bader charges (130 atoms): 259 s on 16 vCPUs (AMD EPYC).", "r²SCAN single point in VASP, and its Bader charges in critic2, 2 runs (130 atoms): 161 to 336 s each on 16 vCPUs (AMD EPYC).", "r²SCAN single points without a core hole and with each, in VASP, from a semilocal warm-up, 3 runs (130 atoms): 551 to 1,080 s each on 16 vCPUs (AMD EPYC).", "HSE06 single point without a core hole, in VASP, from a semilocal warm-up, 2 runs (130 atoms): 1,120 to 1,361 s each on 16 vCPUs (AMD EPYC).", "HSE06 single point with a core hole, in VASP, from a semilocal warm-up, 5 runs (130 atoms): 908 to 2,100 s each on 16 vCPUs (AMD EPYC, Intel Xeon).", "PBEsol single points without a core hole and with each, in VASP, from a semilocal warm-up, 3 runs (130 atoms): 331 to 490 s each on 16 vCPUs (AMD EPYC).", "PBEsol single point without a core hole, in VASP, from a semilocal warm-up (130 atoms): 203 s on 16 vCPUs (AMD EPYC)."]}